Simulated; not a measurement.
{"formula": "C20H32O6", "space_group": "C2", "property": "refractive index and optical absorption", "method": {"name": "r²SCAN+rVV10 by independent particles, moved to HSE06's gap, without excitons, local fields, phonons or spin–orbit coupling", "program": "dft", "known_error": "In our tests on three crystals of molecules or rare-gas atoms the refractive index was 6 to 9% too high, partly because their relaxed cells are denser than the measured ones."}, "notes": ["Local fields, which are strong in a molecule or a molecular ion, would lower the index most along its bonds, and can halve the birefringence, though they hardly changed a carbonate's.", "The onsets rest on HSE06's gap, which is too narrow in such crystals, and leave out excitons, which lower a real edge and so take back much of that error, or reverse it. In our two tests, that gap lay 0.3 and 0.4 eV above the measured edge of absorption.", "Coordinates of k are in the reciprocal axes of the conventional cell.", "The remaining notes are on the crystal's structure and ground state.", "In a crystal of molecules, the gap in r²SCAN+rVV10 was typically 35 to 45% narrower than by G₀W₀ in our tests."], "structure": {"cell": {"a": 17.351, "b": 5.446, "c": 12.725, "beta": 126.31}, "sites": [["C", "4c", 0.0073, -0.0248, 0.2342], ["C", "4c", 0.0395, 0.8296, 0.1637], ["C", "4c", 0.0578, 0.1888, 0.8514], ["C", "4c", 0.0877, 0.3461, 0.7828], ["C", "4c", 0.0908, 0.0677, 0.3655], ["C", "4c", 0.1008, 1, 0.474], ["C", "4c", 0.1433, 0.2792, 0.6547], ["C", "4c", 0.1593, 0.2407, 0.3679], ["C", "4c", 0.1797, 0.0864, 0.6088], ["C", "4c", 0.1926, 0.2622, 0.0693], ["H", "4c", 0.0224, 0.7528, 0.9266], ["H", "4c", 0.0357, 0.8561, 0.75], ["H", "4c", 0.0186, 0.3104, 0.8742], ["H", "4c", 0.0256, 0.4353, 0.6971], ["H", "4c", 0.0496, 0.8739, 0.4673], ["H", "4c", 0.0776, 0.9449, 0.138], ["H", "4c", 0.0869, 0.68, 0.2251], ["H", "4c", 0.1387, 0.4881, 0.8469], ["H", "4c", 0.1573, 0.4219, 0.4034], ["H", "4c", 0.1467, 0.3857, 0.0785], ["H", "4c", 0.1425, 0.2645, 0.2713], ["H", "4c", 0.2075, 0.9316, 0.6759], ["H", "4c", 0.2333, 0.1765, 0.4317], ["H", "4c", 0.2371, 0.3734, 0.0528], ["H", "4c", 0.2374, 0.1708, 0.6103], ["H", "4c", 0.2393, 0.1613, 0.1603], ["O", "4c", 0.1314, 0.1862, 0.7418], ["O", "4c", 0.137, 0.086, 0.9696], ["O", "4c", 0.126, 0.4904, 0.6178]], "relaxed_in": "r²SCAN+rVV10", "starting_structure": "a measured one from the Crystallography Open Database"}, "values": {"refractive_index_at_long_wavelengths": 1.6, "electronic_permittivity": 2.55, "refractive_index_at_589_nm": 1.61, "refractive_index_at_589_nm_by_polarisation": {"nearly perpendicular to the bc plane": 1.55, "along b": 1.6, "at 8° from c": 1.69}, "birefringence_at_long_wavelengths": 0.117, "birefringence_at_589_nm": 0.131, "abbe_number": 49, "onset_of_direct_absorption_at_1_per_μm_eV": 5.59, "onset_above_band_gap_eV": 0.08, "onset_of_direct_absorption_at_10_per_μm_eV": 5.61, "direct_absorption_at_589_nm_per_μm": 0, "efficiency_of_an_ideal_solar_cell_0.5_μm_thick_by_direct_absorption_percent": 0.0}, "ground_state": {"method": "r²SCAN+rVV10", "program": "dft", "energy_above_hull_meV_per_atom": 169, "magnetic_order": "none"}, "notes_on_the_results": {"notes": ["Every transition is moved up by 1.01 eV, which makes the least direct gap 5.59 eV, as in HSE06. The band gap in HSE06 is 5.52 eV, and without phonons nothing is absorbed between the two.", "The transition across r²SCAN+rVV10's least direct gap, at a point near k = (0.57, 0, 0.16), is weak: its Kane energy 2|p|²/m is 0.59 eV, as a mean over polarisations. No transition at that point up to 3.0 eV higher has a mean Kane energy of 1 eV. But absorption is strong just above that gap, so the transition across the least direct gap doesn't describe the edge.", "Some polarisation reaches 1 per μm at 5.59 eV, and each has done so by 5.70 eV. But they don't all reach it at once until 6.48 eV.", "Up to 13 eV, the mean ε₂, smoothed by 0.1 eV, has peaks of 1.2 at 5.7 eV, 1.0 at 6.7 eV, 1.0 at 7.6 eV and 1.1 at 8.8 eV.", "The remaining notes are on the crystal's structure and ground state.", "Its volume ends 8% smaller than in the measured structure from which it began. The calculation leaves out thermal and zero-point expansion."]}, "run_times": {"this_property": ["HSE06 single point with band energies (58 atoms, 24 k-points, bands at 5 k-points): 33 s on 32 vCPUs (AMD EPYC).", "r²SCAN+rVV10 single point with independent-particle optics (58 atoms, 45 k-points, 201 bands, k·p interpolation between the k-points): 37 s on 16 vCPUs (AMD EPYC).", "r²SCAN+rVV10 single point with independent-particle optics (58 atoms, 45 k-points, 1 k-point for the optics, 89 empty bands): 47 s on 16 vCPUs (AMD EPYC).", "Together these used 40 vCPU-minutes."]}}